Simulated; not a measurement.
{"material": "amorphous Si₀.₇Hf₀.₃O₂ on InSb", "family": "amorphous insulators on silicon, germanium and other cubic channels", "design": {"channel": "InSb", "host": "Si", "guest": "Hf", "share": 0.3, "nitrogen": 0}, "what": "one periodic stack of amorphous Si₀.₇Hf₀.₃O₂ and InSb(001), with two interfaces", "formula": "Hf19In48O140Sb40Si45", "method": "A stack is periodic, with two abrupt interfaces on InSb(001), and has no native oxide, interlayer, hydrogen or fixed charge. Both of the channel's faces end in In. The insulator has just enough extra anions to take the electrons of the faces' cut bonds. The insulator was melted and quenched between the faces by the learned potential PET-MAD, with every mass set to 25 u, under restraints that keep the channel whole, its back bonds free of anions, the anions apart and the film unpolarised. Then r²SCAN relaxed it for up to about eight steps at one k-point, with the channel's inner planes held, and lined up the two sides by the potentials at their atoms. The insulator's edges are medians over 6 cells of the glass alone, which PET-MAD quenched and r²SCAN relaxed. They are from PBE0 with 1/ε∞ of exact exchange, in one snapshot of PET-MAD's zero-point and 300 K vibrations. The channel's edges are HSE06's at r²SCAN's lattice, with the valence edge raised as spin–orbit coupling raises r²SCAN's. The code is our DFT code, but for the channel's lattice and spin–orbit shift and the glass's ε∞, which are VASP's.", "check_against_measurements": {"summary": "This method failed its check, against internal photoemission from one group on 12 channels and photoemission from seven groups on silicon. Between channels, a change in the insulator's conduction edge over the channel's valence edge was 0.68 eV off (root mean square), where 0.5 was allowed and predicting no change gives 0.70. A change of insulator was 0.69 eV off for electrons, against 0.64, and 0.87 for holes, against 0.92. Without silica, both were about twice as far off as predicting no change. Against internal photoemission, the conduction edges of insulators other than silica lay 0.5 eV too low on silicon, on average, and 0.5 eV too high on germanium. Barriers for holes were 0.7 eV too high on average, and Al₂O₃'s and HfO₂'s on silicon 0.9 to 2.3 eV too high. Nine of the alloy channels weren't compared, SiGe among them. The channel's gap, which the barrier for electrons subtracts, is unchecked, as are the density, the permittivity and the bonds.", "properties": {}}, "caveats": ["The potential feels no long-range field, and it sets where the ions near the interface end up, and so the interface's dipole. Melting eight pairs again in r²SCAN moved their mean barriers by up to 0.7 eV, and the standard errors leave that out.", "A stack has a gap if r²SCAN gives it over 0.3 eV at its one k-point. The others are averaged in, and the mean is unsound if they are the majority.", "By our own rule, a cell is partly crystallised if its cations' strongest Bragg peak is over half a perfect crystal's. Glassy ones have 0.15 to 0.4 of it, and some lie between.", "The hybrid's gaps of these glasses can miss those of real films by about 2 eV either way. Silica's is 9.9 eV against a measured 8.9 (Afanas'ev and Stesmans, 2000)."], "caution": "Some of these results are doubtful; see the notes after them.", "this_stack": {"electron_barrier_ev": 4.508, "hole_barrier_ev": 3.921, "r2scan_gap_at_one_k_point_ev": 0.936}, "mean_of_all_stacks": {"electron_barrier_ev": 4.576, "hole_barrier_ev": 3.854, "percent_with_a_gap": 80.0}, "partly_crystallised": false, "strongest_bragg_peak_of_the_cations": 0.163, "mean_atom_of_the_channel_faces": {"bonds_to_insulator_anions": 2.25, "bonds_to_insulator_cations": 0.188, "bonds_along_the_face": 0.0, "share_with_under_four_bonds": 0.0}, "largest_force_left_ev_angstrom": 0.079, "quench_ps": 13.8, "structure_from_learned_potential": {"lattice_angstrom": [[13.113, 0.0, 0.0], [0.0, 13.113, 0.0], [0.0, 0.0, 35.661]], "sites_fractional": [["In", 0.9973, 0.0261, 0.4397], ["In", 0.2313, 0.2382, 0.4479], ["In", 0.0095, 0.4903, 0.4464], ["In", 0.2102, 0.7363, 0.4416], ["In", 0.5654, 0.0331, 0.4661], ["In", 0.7551, 0.3135, 0.4595], ["In", 0.4645, 0.5374, 0.4799], ["In", 0.779, 0.7856, 0.4536], ["Sb", 0.1226, 0.3662, 0.4008], ["Sb", 0.3943, 0.1215, 0.4201], ["Sb", 0.1218, 0.8905, 0.4013], ["Sb", 0.376, 0.6274, 0.4148], ["Sb", 0.5961, 0.4047, 0.4207], ["Sb", 0.8507, 0.1552, 0.4129], ["Sb", 0.6295, 0.8868, 0.4124], ["Sb", 0.8718, 0.6277, 0.4117], ["In", 0.9891, 0.2421, 0.3632], ["In", 0.2684, 0.0133, 0.367], ["In", 0.995, 0.747, 0.3655], ["In", 0.2557, 0.5035, 0.3661], ["In", 0.503, 0.2555, 0.3706], ["In", 0.7532, 0.0056, 0.3662], ["In", 0.5027, 0.7532, 0.3681], ["In", 0.7416, 0.4997, 0.3697], ["Sb", 0.125, 0.125, 0.3217], ["Sb", 0.375, 0.375, 0.3217], ["Sb", 0.125, 0.625, 0.3217], ["Sb", 0.375, 0.875, 0.3217], ["Sb", 0.625, 0.125, 0.3217], ["Sb", 0.875, 0.375, 0.3217], ["Sb", 0.625, 0.625, 0.3217], ["Sb", 0.875, 0.875, 0.3217], ["In", 0.0, 0.0, 0.2758], ["In", 0.25, 0.25, 0.2758], ["In", 0.0, 0.5, 0.2758], ["In", 0.25, 0.75, 0.2758], ["In", 0.5, 0.0, 0.2758], ["In", 0.75, 0.25, 0.2758], ["In", 0.5, 0.5, 0.2758], ["In", 0.75, 0.75, 0.2758], ["Sb", 0.125, 0.375, 0.2298], ["Sb", 0.375, 0.125, 0.2298], ["Sb", 0.125, 0.875, 0.2298], ["Sb", 0.375, 0.625, 0.2298], ["Sb", 0.625, 0.375, 0.2298], ["Sb", 0.875, 0.125, 0.2298], ["Sb", 0.625, 0.875, 0.2298], ["Sb", 0.875, 0.625, 0.2298], ["In", 0.0, 0.25, 0.1839], ["In", 0.25, 0.0, 0.1839], ["In", 0.0, 0.75, 0.1839], ["In", 0.25, 0.5, 0.1839], ["In", 0.5, 0.25, 0.1839], ["In", 0.75, 0.0, 0.1839], ["In", 0.5, 0.75, 0.1839], ["In", 0.75, 0.5, 0.1839], ["Sb", 0.125, 0.125, 0.1379], ["Sb", 0.375, 0.375, 0.1379], ["Sb", 0.125, 0.625, 0.1379], ["Sb", 0.375, 0.875, 0.1379], ["Sb", 0.625, 0.125, 0.1379], ["Sb", 0.875, 0.375, 0.1379], ["Sb", 0.625, 0.625, 0.1379], ["Sb", 0.875, 0.875, 0.1379], ["In", 0.0097, 0.9908, 0.0928], ["In", 0.2553, 0.2448, 0.0901], ["In", 0.9968, 0.4993, 0.091], ["In", 0.2537, 0.7485, 0.0922], ["In", 0.5058, 0.9968, 0.0915], ["In", 0.7606, 0.2401, 0.0915], ["In", 0.5073, 0.4963, 0.0939], ["In", 0.7626, 0.7366, 0.0882], ["Sb", 0.1074, 0.3548, 0.0456], ["Sb", 0.4034, 0.14, 0.0457], ["Sb", 0.1326, 0.8718, 0.0456], ["Sb", 0.3875, 0.6236, 0.0503], ["Sb", 0.6462, 0.384, 0.0497], ["Sb", 0.8775, 0.1033, 0.0464], ["Sb", 0.6305, 0.8703, 0.0444], ["Sb", 0.8689, 0.597, 0.0392], ["In", 0.9686, 0.2379, 0.996], ["In", 0.274, 0.0018, 0.01], ["In", 0.0162, 0.7212, 0.0054], ["In", 0.2324, 0.5071, 0.0177], ["In", 0.5211, 0.286, 0.9982], ["In", 0.7497, 0.9939, 0.9944], ["In", 0.4904, 0.7588, 0.9985], ["In", 0.7389, 0.4363, 0.9803], ["O", 0.5295, 0.8006, 0.9389], ["Si", 0.9965, 0.2133, 0.7256], ["O", 0.7921, 0.4274, 0.8472], ["O", 0.7482, 0.9524, 0.6025], ["O", 0.249, 0.7225, 0.5933], ["Si", 0.755, 0.9429, 0.6934], ["Hf", 0.1901, 0.8154, 0.8769], ["O", 0.1906, 0.9116, 0.7855], ["Si", 0.5041, 0.1094, 0.5744], ["O", 0.418, 0.6095, 0.8481], ["O", 0.7387, 0.9191, 0.8732], ["Hf", 0.7285, 0.5376, 0.7133], ["O", 0.8803, 0.5465, 0.7306], ["O", 0.8743, 0.422, 0.4735], ["Si", 0.1873, 0.6587, 0.6846], ["Hf", 0.202, 0.4361, 0.5216], ["O", 0.4998, 0.9871, 0.9076], ["O", 0.7403, 0.05, 0.6713], ["O", 0.5743, 0.4792, 0.8658], ["Si", 0.0275, 0.0348, 0.8608], ["O", 0.2729, 0.4824, 0.9569], ["O", 0.5067, 0.9619, 0.7254], ["Si", 0.8731, 0.5083, 0.7751], ["O", 0.9358, 0.1468, 0.7561], ["Si", 0.1741, 0.0914, 0.6953], ["Si", 0.6703, 0.6574, 0.5259], ["O", 0.2531, 0.1747, 0.6784], ["O", 0.5199, 0.22, 0.5533], ["Si", 0.1332, 0.0586, 0.5076], ["O", 0.0788, 0.4933, 0.7429], ["O", 0.9063, 0.8572, 0.8327], ["Hf", 0.3766, 0.8392, 0.9362], ["Si", 0.8595, 0.9012, 0.8716], ["O", 0.4007, 0.2634, 0.6392], ["O", 0.8604, 0.2889, 0.6345], ["O", 0.6283, 0.1044, 0.7656], ["Hf", 0.0199, 0.6369, 0.7482], ["O", 0.8732, 0.9092, 0.6879], ["Si", 0.9046, 0.1181, 0.7985], ["Si", 0.832, 0.8083, 0.9457], ["Si", 0.3539, 0.1568, 0.8216], ["O", 0.1153, 0.3997, 0.8069], ["O", 0.1409, 0.1223, 0.5458], ["O", 0.9092, 0.6117, 0.8945], ["Hf", 0.8522, 0.4598, 0.5271], ["O", 0.7086, 0.6572, 0.6809], ["O", 0.1162, 0.4969, 0.6226], ["O", 0.3702, 0.0007, 0.7682], ["O", 0.5478, 0.5317, 0.8008], ["O", 0.612, 0.2004, 0.6343], ["O", 0.4618, 0.0951, 0.6166], ["O", 0.2129, 0.2101, 0.6082], ["O", 0.383, 0.377, 0.9058], ["O", 0.7665, 0.4148, 0.6827], ["Si", 0.2676, 0.1797, 0.9426], ["O", 0.9095, 0.8211, 0.98], ["O", 0.3216, 0.246, 0.8501], ["O", 0.4625, 0.6635, 0.5785], ["O", 0.0072, 0.1793, 0.9463], ["Si", 0.1503, 0.7934, 0.5899], ["Hf", 0.668, 0.2094, 0.5391], ["O", 0.9295, 0.741, 0.7248], ["Si", 0.0651, 0.2213, 0.91], ["O", 0.1752, 0.8797, 0.5585], ["O", 0.0844, 0.6191, 0.928], ["O", 0.2611, 0.6585, 0.8878], ["Si", 0.9448, 0.6665, 0.5818], ["Si", 0.4282, 0.8969, 0.7499], ["Si", 0.896, 0.2667, 0.5921], ["O", 0.8283, 0.297, 0.9744], ["Si", 0.6233, 0.7477, 0.6788], ["Hf", 0.7206, 0.0952, 0.6201], ["Si", 0.5455, 0.7424, 0.5929], ["O", 0.323, 0.9241, 0.8891], ["Hf", 0.863, 0.3089, 0.8675], ["O", 0.0574, 0.7193, 0.574], ["O", 0.8028, 0.0503, 0.798], ["O", 0.4202, 0.1879, 0.7853], ["O", 0.4, 0.4157, 0.8335], ["Hf", 0.2282, 0.638, 0.9451], ["Si", 0.2325, 0.4786, 0.6375], ["O", 0.2564, 0.3648, 0.4794], ["O", 0.2058, 0.7687, 0.4996], ["O", 0.9656, 0.9203, 0.7561], ["O", 0.4758, 0.8332, 0.7851], ["Si", 0.1516, 0.4772, 0.8391], ["O", 0.1037, 0.8579, 0.6239], ["O", 0.7707, 0.4995, 0.9305], ["Hf", 0.7628, 0.8472, 0.5658], ["O", 0.0672, 0.6234, 0.6755], ["O", 0.5682, 0.7414, 0.6365], ["O", 0.5435, 0.7399, 0.7131], ["O", 0.7363, 0.5547, 0.531], ["Si", 0.8719, 0.3595, 0.6725], ["Si", 0.2459, 0.8693, 0.5218], ["O", 0.3321, 0.8354, 0.734], ["O", 0.5514, 0.9188, 0.5056], ["O", 0.8976, 0.3686, 0.5671], ["O", 0.68, 0.8576, 0.6764], ["O", 0.49, 0.1603, 0.6926], ["O", 0.0094, 0.2153, 0.5892], ["O", 0.5872, 0.5417, 0.7286], ["O", 0.7255, 0.6321, 0.8737], ["Hf", 0.6138, 0.8861, 0.9025], ["Hf", 0.5211, 0.6479, 0.7595], ["O", 0.6409, 0.3008, 0.9577], ["O", 0.0977, 0.6335, 0.4578], ["O", 0.217, 0.8017, 0.9316], ["O", 0.3814, 0.9032, 0.9842], ["O", 0.7373, 0.3355, 0.519], ["O", 0.993, 0.7833, 0.5064], ["O", 0.8903, 0.9042, 0.4621], ["O", 0.1902, 0.5873, 0.5404], ["Si", 0.4819, 0.5059, 0.838], ["O", 0.3057, 0.489, 0.6013], ["Hf", 0.4919, 0.107, 0.7446], ["O", 0.0893, 0.7434, 0.7834], ["O", 0.0026, 0.0489, 0.8151], ["Si", 0.0516, 0.3966, 0.7681], ["O", 0.2194, 0.7713, 0.6695], ["O", 0.557, 0.8266, 0.8559], ["Si", 0.7036, 0.01, 0.7758], ["O", 0.001, 0.3126, 0.8903], ["O", 0.2178, 0.0976, 0.9698], ["Si", 0.0195, 0.538, 0.6467], ["O", 0.7393, 0.7539, 0.5098], ["O", 0.0753, 0.2898, 0.7464], ["Hf", 0.0308, 0.8744, 0.802], ["Si", 0.0284, 0.625, 0.8879], ["O", 0.3462, 0.119, 0.9145], ["Hf", 0.255, 0.7489, 0.77], ["Si", 0.4715, 0.9134, 0.5396], ["O", 0.1022, 0.9343, 0.8569], ["Si", 0.2464, 0.0179, 0.7759], ["O", 0.943, 0.5952, 0.618], ["O", 0.7765, 0.2442, 0.9051], ["Si", 0.794, 0.6075, 0.9105], ["O", 0.0596, 0.1402, 0.6961], ["O", 0.3295, 0.2727, 0.9641], ["O", 0.0267, 0.9902, 0.5024], ["O", 0.3586, 0.5154, 0.5222], ["O", 0.2757, 0.7576, 0.8299], ["O", 0.4546, 0.4158, 0.9763], ["O", 0.9396, 0.5961, 0.5432], ["O", 0.7503, 0.515, 0.7791], ["O", 0.6576, 0.1469, 0.4898], ["O", 0.3706, 0.653, 0.7688], ["Si", 0.5815, 0.8254, 0.8114], ["Si", 0.3589, 0.3907, 0.9502], ["Si", 0.1473, 0.8733, 0.6662], ["O", 0.369, 0.6985, 0.9588], ["O", 0.7781, 0.6965, 0.9422], ["O", 0.8911, 0.8273, 0.9063], ["O", 0.6235, 0.7171, 0.796], ["O", 0.1805, 0.6672, 0.7294], ["Si", 0.4945, 0.183, 0.6484], ["O", 0.3668, 0.853, 0.5285], ["O", 0.1535, 0.3238, 0.5529], ["Hf", 0.3264, 0.6072, 0.5693], ["O", 0.0806, 0.1305, 0.8788], ["O", 0.9431, 0.5943, 0.7945], ["Si", 0.952, 0.8585, 0.7172], ["O", 0.2387, 0.3662, 0.6549], ["O", 0.2462, 0.1029, 0.8085], ["Si", 0.7426, 0.2311, 0.9486], ["O", 0.6456, 0.9265, 0.801], ["O", 0.4142, 0.0713, 0.847], ["O", 0.1237, 0.1296, 0.4701], ["O", 0.8595, 0.7515, 0.5857], ["O", 0.9609, 0.4436, 0.6644], ["O", 0.5238, 0.8572, 0.5758], ["O", 0.0628, 0.8634, 0.6974], ["Si", 0.9431, 0.8934, 0.504], ["O", 0.7245, 0.1146, 0.9599], ["O", 0.0624, 0.4836, 0.5026], ["Si", 0.3008, 0.6408, 0.8454], ["O", 0.2028, 0.0669, 0.7379], ["O", 0.7348, 0.889, 0.9487], ["O", 0.2587, 0.5704, 0.6668], ["O", 0.4381, 0.0306, 0.5492], ["O", 0.6271, 0.0785, 0.5718], ["Si", 0.2778, 0.2524, 0.6446], ["O", 0.8003, 0.1878, 0.5788], ["O", 0.2261, 0.5668, 0.8213], ["O", 0.8884, 0.212, 0.8266], ["O", 0.0598, 0.5299, 0.861], ["O", 0.2213, 0.4143, 0.8681], ["Si", 0.3313, 0.3604, 0.8651], ["Hf", 0.0744, 0.6511, 0.5133], ["O", 0.7387, 0.9553, 0.7376], ["Si", 0.1286, 0.2194, 0.575], ["O", 0.1839, 0.2471, 0.9196], ["O", 0.9127, 0.2788, 0.7028], ["Si", 0.3946, 0.0295, 0.8888], ["O", 0.1611, 0.6421, 0.996], ["O", 0.9284, 0.3972, 0.7787], ["O", 0.6516, 0.7141, 0.5683], ["O", 0.2271, 0.9786, 0.5007], ["O", 0.9197, 0.0094, 0.88], ["Hf", 0.6898, 0.5316, 0.8349], ["O", 0.8588, 0.9224, 0.5345], ["O", 0.1909, 0.9889, 0.6695], ["O", 0.0685, 0.7315, 0.8683], ["O", 0.5706, 0.6365, 0.5014]]}, "structure_after_r2scan": {"lattice_angstrom": [[13.113, 0.0, 0.0], [0.0, 13.113, 0.0], [0.0, 0.0, 35.661]], "sites_fractional": [["In", 0.9951, 0.0208, 0.4425], ["In", 0.2328, 0.2295, 0.4514], ["In", 0.0069, 0.481, 0.4497], ["In", 0.2026, 0.7324, 0.4431], ["In", 0.5559, 0.0153, 0.4699], ["In", 0.7535, 0.3099, 0.4611], ["In", 0.4595, 0.5325, 0.4817], ["In", 0.7792, 0.776, 0.4556], ["Sb", 0.1248, 0.36, 0.404], ["Sb", 0.394, 0.1147, 0.4219], ["Sb", 0.1181, 0.8886, 0.4021], ["Sb", 0.3708, 0.6254, 0.4164], ["Sb", 0.5945, 0.4021, 0.4218], ["Sb", 0.8512, 0.1523, 0.4149], ["Sb", 0.6296, 0.8797, 0.4145], ["Sb", 0.8719, 0.6197, 0.4134], ["In", 0.9893, 0.242, 0.3641], ["In", 0.2665, 0.0116, 0.3676], ["In", 0.9913, 0.7433, 0.3659], ["In", 0.2526, 0.5002, 0.367], ["In", 0.5008, 0.2521, 0.3717], ["In", 0.7499, 0.0027, 0.3674], ["In", 0.4999, 0.7504, 0.369], ["In", 0.7391, 0.4973, 0.3698], ["Sb", 0.125, 0.125, 0.3217], ["Sb", 0.375, 0.375, 0.3217], ["Sb", 0.125, 0.625, 0.3217], ["Sb", 0.375, 0.875, 0.3217], ["Sb", 0.625, 0.125, 0.3217], ["Sb", 0.875, 0.375, 0.3217], ["Sb", 0.625, 0.625, 0.3217], ["Sb", 0.875, 0.875, 0.3217], ["In", 0.0, 0.0, 0.2758], ["In", 0.25, 0.25, 0.2758], ["In", 0.0, 0.5, 0.2758], ["In", 0.25, 0.75, 0.2758], ["In", 0.5, 0.0, 0.2758], ["In", 0.75, 0.25, 0.2758], ["In", 0.5, 0.5, 0.2758], ["In", 0.75, 0.75, 0.2758], ["Sb", 0.125, 0.375, 0.2298], ["Sb", 0.375, 0.125, 0.2298], ["Sb", 0.125, 0.875, 0.2298], ["Sb", 0.375, 0.625, 0.2298], ["Sb", 0.625, 0.375, 0.2298], ["Sb", 0.875, 0.125, 0.2298], ["Sb", 0.625, 0.875, 0.2298], ["Sb", 0.875, 0.625, 0.2298], ["In", 0.0, 0.25, 0.1839], ["In", 0.25, 0.0, 0.1839], ["In", 0.0, 0.75, 0.1839], ["In", 0.25, 0.5, 0.1839], ["In", 0.5, 0.25, 0.1839], ["In", 0.75, 0.0, 0.1839], ["In", 0.5, 0.75, 0.1839], ["In", 0.75, 0.5, 0.1839], ["Sb", 0.125, 0.125, 0.1379], ["Sb", 0.375, 0.375, 0.1379], ["Sb", 0.125, 0.625, 0.1379], ["Sb", 0.375, 0.875, 0.1379], ["Sb", 0.625, 0.125, 0.1379], ["Sb", 0.875, 0.375, 0.1379], ["Sb", 0.625, 0.625, 0.1379], ["Sb", 0.875, 0.875, 0.1379], ["In", 0.0081, 0.9915, 0.093], ["In", 0.2537, 0.2459, 0.0898], ["In", 0.9962, 0.4982, 0.0907], ["In", 0.2537, 0.7477, 0.0925], ["In", 0.506, 0.9957, 0.0913], ["In", 0.7606, 0.2394, 0.0916], ["In", 0.5067, 0.4961, 0.0942], ["In", 0.7596, 0.7387, 0.0882], ["Sb", 0.1013, 0.349, 0.0448], ["Sb", 0.4005, 0.1378, 0.0454], ["Sb", 0.1297, 0.8701, 0.0464], ["Sb", 0.3809, 0.6163, 0.0501], ["Sb", 0.645, 0.3835, 0.05], ["Sb", 0.8727, 0.0992, 0.0465], ["Sb", 0.6228, 0.865, 0.0437], ["Sb", 0.8626, 0.5951, 0.0403], ["In", 0.9642, 0.2303, 0.9949], ["In", 0.2671, 0.0017, 0.0108], ["In", 0.0079, 0.7239, 0.008], ["In", 0.2227, 0.5038, 0.0179], ["In", 0.5179, 0.2811, 0.9994], ["In", 0.7452, 0.9862, 0.9947], ["In", 0.4812, 0.7486, 0.9985], ["In", 0.7328, 0.4282, 0.9795], ["O", 0.5187, 0.7904, 0.9411], ["Si", 0.9863, 0.1913, 0.7286], ["O", 0.781, 0.426, 0.8469], ["O", 0.7426, 0.9449, 0.6036], ["O", 0.2424, 0.7085, 0.5975], ["Si", 0.7478, 0.9313, 0.695], ["Hf", 0.185, 0.8085, 0.8763], ["O", 0.1751, 0.8897, 0.7881], ["Si", 0.4937, 0.1001, 0.5771], ["O", 0.4067, 0.5894, 0.8493], ["O", 0.7274, 0.9099, 0.8763], ["Hf", 0.715, 0.514, 0.7144], ["O", 0.8691, 0.5238, 0.7308], ["O", 0.8702, 0.4178, 0.4785], ["Si", 0.1745, 0.6383, 0.6851], ["Hf", 0.2043, 0.4263, 0.5254], ["O", 0.4824, 0.9723, 0.9103], ["O", 0.732, 0.0364, 0.6721], ["O", 0.5662, 0.4708, 0.8665], ["Si", 0.0158, 0.0232, 0.8605], ["O", 0.2637, 0.477, 0.958], ["O", 0.4886, 0.9417, 0.7279], ["Si", 0.8589, 0.4906, 0.7756], ["O", 0.9147, 0.1278, 0.7568], ["Si", 0.1709, 0.0715, 0.6986], ["Si", 0.6606, 0.6553, 0.5281], ["O", 0.2418, 0.161, 0.6815], ["O", 0.5085, 0.2104, 0.5559], ["Si", 0.1292, 0.0504, 0.5101], ["O", 0.0647, 0.4706, 0.7447], ["O", 0.8934, 0.8413, 0.8365], ["Hf", 0.3658, 0.8345, 0.9371], ["Si", 0.8486, 0.8915, 0.8743], ["O", 0.3907, 0.2485, 0.6434], ["O", 0.846, 0.262, 0.6364], ["O", 0.6033, 0.075, 0.7738], ["Hf", 0.0066, 0.6154, 0.7475], ["O", 0.866, 0.8977, 0.6906], ["Si", 0.8879, 0.1012, 0.7998], ["Si", 0.8183, 0.7996, 0.9483], ["Si", 0.3341, 0.1427, 0.8234], ["O", 0.103, 0.3849, 0.8096], ["O", 0.1329, 0.1129, 0.5486], ["O", 0.8996, 0.6128, 0.8934], ["Hf", 0.8339, 0.4517, 0.5311], ["O", 0.7013, 0.6383, 0.684], ["O", 0.1043, 0.4778, 0.6226], ["O", 0.3642, 0.9695, 0.7775], ["O", 0.5318, 0.5076, 0.8004], ["O", 0.6021, 0.187, 0.6385], ["O", 0.4518, 0.0824, 0.6193], ["O", 0.2013, 0.1962, 0.6114], ["O", 0.3671, 0.3578, 0.9078], ["O", 0.7557, 0.3891, 0.6852], ["Si", 0.2489, 0.1737, 0.9447], ["O", 0.8894, 0.8179, 0.9845], ["O", 0.2948, 0.233, 0.8505], ["O", 0.4587, 0.6506, 0.5834], ["O", 0.9916, 0.1709, 0.9444], ["Si", 0.1433, 0.7786, 0.5925], ["Hf", 0.6561, 0.1991, 0.5403], ["O", 0.9222, 0.7216, 0.7228], ["Si", 0.0504, 0.2123, 0.908], ["O", 0.1693, 0.8654, 0.5616], ["O", 0.0743, 0.6147, 0.9272], ["O", 0.2538, 0.6495, 0.8886], ["Si", 0.9372, 0.6534, 0.5824], ["Si", 0.4189, 0.8719, 0.7539], ["Si", 0.8843, 0.2549, 0.593], ["O", 0.8219, 0.2896, 0.9754], ["Si", 0.6188, 0.7314, 0.6819], ["Hf", 0.7141, 0.0885, 0.6218], ["Si", 0.5375, 0.7352, 0.5966], ["O", 0.3069, 0.9201, 0.8903], ["Hf", 0.8499, 0.3029, 0.8652], ["O", 0.0518, 0.7033, 0.5764], ["O", 0.7861, 0.0336, 0.8019], ["O", 0.3969, 0.1697, 0.786], ["O", 0.3917, 0.3938, 0.8362], ["Hf", 0.2167, 0.633, 0.9454], ["Si", 0.221, 0.4614, 0.6372], ["O", 0.2622, 0.3499, 0.4852], ["O", 0.1981, 0.762, 0.501], ["O", 0.9488, 0.8929, 0.76], ["O", 0.4756, 0.8019, 0.7858], ["Si", 0.1396, 0.4668, 0.84], ["O", 0.0939, 0.8413, 0.6268], ["O", 0.7719, 0.4907, 0.9308], ["Hf", 0.7602, 0.8401, 0.5671], ["O", 0.055, 0.6008, 0.6762], ["O", 0.5634, 0.7283, 0.64], ["O", 0.5396, 0.7225, 0.7166], ["O", 0.722, 0.5505, 0.5358], ["Si", 0.8616, 0.337, 0.6734], ["Si", 0.2392, 0.8594, 0.5245], ["O", 0.3207, 0.814, 0.738], ["O", 0.5484, 0.9056, 0.5118], ["O", 0.8805, 0.3633, 0.572], ["O", 0.6754, 0.8409, 0.6805], ["O", 0.4794, 0.1402, 0.696], ["O", 0.9994, 0.2084, 0.5903], ["O", 0.5725, 0.5204, 0.7284], ["O", 0.7119, 0.6242, 0.8759], ["Hf", 0.6015, 0.8746, 0.9039], ["Hf", 0.5085, 0.6251, 0.7606], ["O", 0.6358, 0.2944, 0.9588], ["O", 0.0915, 0.6279, 0.459], ["O", 0.2065, 0.794, 0.9312], ["O", 0.3687, 0.8988, 0.9849], ["O", 0.7248, 0.3273, 0.5204], ["O", 0.9876, 0.7726, 0.5095], ["O", 0.8891, 0.8951, 0.464], ["O", 0.1914, 0.5825, 0.5412], ["Si", 0.4711, 0.4862, 0.8389], ["O", 0.2932, 0.4725, 0.6006], ["Hf", 0.4741, 0.0849, 0.7477], ["O", 0.0757, 0.7198, 0.784], ["O", 0.9875, 0.0336, 0.8155], ["Si", 0.0377, 0.3764, 0.771], ["O", 0.206, 0.753, 0.6728], ["O", 0.5476, 0.8095, 0.8579], ["Si", 0.6906, 0.9881, 0.7788], ["O", 0.9876, 0.3044, 0.8884], ["O", 0.1964, 0.095, 0.973], ["Si", 0.0066, 0.5184, 0.646], ["O", 0.7353, 0.7466, 0.5118], ["O", 0.061, 0.2656, 0.7524], ["Hf", 0.0178, 0.8492, 0.8051], ["Si", 0.0193, 0.6201, 0.8868], ["O", 0.3327, 0.1097, 0.9194], ["Hf", 0.2403, 0.7237, 0.771], ["Si", 0.4624, 0.9026, 0.544], ["O", 0.0907, 0.9231, 0.8582], ["Si", 0.239, 0.9922, 0.7795], ["O", 0.9318, 0.5803, 0.6183], ["O", 0.7689, 0.2407, 0.9051], ["Si", 0.7868, 0.6005, 0.9107], ["O", 0.0546, 0.1139, 0.7027], ["O", 0.3055, 0.2674, 0.9676], ["O", 0.0243, 0.9807, 0.5043], ["O", 0.3598, 0.5074, 0.5254], ["O", 0.2706, 0.7437, 0.83], ["O", 0.4418, 0.4036, 0.9773], ["O", 0.9325, 0.5828, 0.5439], ["O", 0.7354, 0.4987, 0.7781], ["O", 0.6465, 0.1307, 0.4929], ["O", 0.3588, 0.6305, 0.7697], ["Si", 0.5776, 0.7969, 0.814], ["Si", 0.3441, 0.3799, 0.9518], ["Si", 0.1381, 0.8575, 0.6689], ["O", 0.3556, 0.6948, 0.9612], ["O", 0.771, 0.6854, 0.9444], ["O", 0.8813, 0.8226, 0.9104], ["O", 0.6162, 0.6825, 0.8027], ["O", 0.1685, 0.6416, 0.73], ["Si", 0.4844, 0.1673, 0.6519], ["O", 0.3597, 0.8411, 0.5313], ["O", 0.148, 0.3152, 0.5563], ["Hf", 0.3229, 0.5969, 0.5721], ["O", 0.0685, 0.1208, 0.8777], ["O", 0.9267, 0.5792, 0.7944], ["Si", 0.9429, 0.841, 0.7189], ["O", 0.2288, 0.3521, 0.6569], ["O", 0.2317, 0.0767, 0.8124], ["Si", 0.7375, 0.2245, 0.9486], ["O", 0.649, 0.8899, 0.8014], ["O", 0.4034, 0.0697, 0.851], ["O", 0.1218, 0.1224, 0.4731], ["O", 0.8539, 0.7405, 0.5869], ["O", 0.946, 0.4234, 0.6627], ["O", 0.5046, 0.8493, 0.5823], ["O", 0.0559, 0.8552, 0.7013], ["Si", 0.9409, 0.8837, 0.5059], ["O", 0.7195, 0.1084, 0.9609], ["O", 0.0699, 0.4748, 0.5041], ["Si", 0.2919, 0.6275, 0.8464], ["O", 0.2129, 0.0439, 0.7397], ["O", 0.7185, 0.8771, 0.9508], ["O", 0.2477, 0.5534, 0.6665], ["O", 0.4287, 0.0206, 0.5517], ["O", 0.617, 0.0706, 0.5752], ["Si", 0.2675, 0.2376, 0.6474], ["O", 0.7909, 0.1777, 0.5776], ["O", 0.2144, 0.556, 0.822], ["O", 0.873, 0.1975, 0.8271], ["O", 0.0478, 0.5216, 0.8613], ["O", 0.2108, 0.409, 0.8701], ["Si", 0.3153, 0.3451, 0.8668], ["Hf", 0.0719, 0.6398, 0.5147], ["O", 0.7281, 0.9505, 0.7387], ["Si", 0.1201, 0.2106, 0.5772], ["O", 0.1681, 0.2384, 0.9197], ["O", 0.9112, 0.2606, 0.7035], ["Si", 0.3802, 0.0239, 0.8916], ["O", 0.1497, 0.6377, 0.9969], ["O", 0.9147, 0.3803, 0.7822], ["O", 0.6418, 0.7158, 0.5698], ["O", 0.2236, 0.9708, 0.5048], ["O", 0.9096, 0.9996, 0.8814], ["Hf", 0.6758, 0.53, 0.8342], ["O", 0.8575, 0.9151, 0.5365], ["O", 0.187, 0.9711, 0.6718], ["O", 0.062, 0.7244, 0.8663], ["O", 0.5612, 0.6361, 0.5035]]}, "definitions": "The barrier for holes is the channel's valence edge less the insulator's, and that for electrons is the insulator's conduction edge less the channel's. By our own rule, the glass's valence edge passes over one filled level for every 20 anions, which in oxides usually puts it 0.2 to 0.7 eV under the highest, and with nitrogen can put it further. Its conduction edge passes over up to as many empty levels that are spread over fewer than ten atoms.", "notes_on_the_results": {"caveats": ["The channel has next to no gap in this calculation, and any that the real one has would lower the barrier for electrons."]}, "run_times": ["r²SCAN and HSE06 on the channel's crystal in our DFT code (8 atoms): 59 s on 16 vCPUs (AMD EPYC).", "melt, quench and vibrations of the glass with PET-MAD, 6 runs (111 atoms): 2,100 to 2,562 s each on 4 vCPUs (AMD EPYC).", "r²SCAN relaxation of the glass in our DFT code, 6 runs (111 atoms): 136 to 384 s each on 16 vCPUs (AMD EPYC, Intel Xeon).", "levels of the glass in our DFT code, once with HSE06 and twice with dielectric-dependent PBE0, 6 runs (111 atoms): 381 to 595 s each on 16 vCPUs (AMD EPYC, Intel Xeon).", "melt and quench of the insulator on the channel with PET-MAD, 10 runs (292 atoms): 833 to 1,866 s each on 16 vCPUs (AMD EPYC, Intel Xeon).", "r²SCAN relaxation of the stack in our DFT code, 10 runs (292 atoms): 406 to 2,003 s each on 16 vCPUs (AMD EPYC, Intel Xeon)."]}